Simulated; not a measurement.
{"formula": "Pt3Al", "space_group": "Pm-3m", "property": "electron–phonon coupling and superconductivity", "method": {"name": "An attempt at harmonic phonons and their coupling to the electrons by linear response in r²SCAN, without spin–orbit coupling, and then at the isotropic Eliashberg equations, with an assumed μ* of 0.13, the conventional value (arXiv:cond-mat/9604124), which we take at the phonons' root mean square energy", "program": "dft", "known_error": "In our tests, several metals that have been made had an imaginary phonon in PBEsol, and of the 48 that didn't, three had one in r²SCAN."}, "notes": ["The DFT code relaxed the crystal again in r²SCAN, where its volume is the same. Linear response gave its harmonic phonons and their coupling to the electrons, on a mesh that stands for a supercell 12 Å wide. The electrons' smearing of 0.4 eV, with which the phonons were calculated, can hide a weak charge-density wave. For the sums over the Fermi surface, the phonons and their coupling were interpolated onto a much denser mesh.", "Spin–orbit coupling is left out, which may matter with Pt.", "The remaining notes are on the crystal's structure and ground state.", "A real form can lie above another if it is made at high pressure or temperature. DFT can also misrank two forms, as r²SCAN puts rutile above anatase, and hcp Co above bcc."], "caution": "Some of these results are doubtful; see the notes after them.", "values": {"electron_phonon_coupling_lambda": null, "superconducting_temperature_K": null}, "structure": {"cell": {"a": 3.889}, "sites": [["Pt", "3c", 0, 0.5, 0.5], ["Al", "1a", 0, 0, 0]], "relaxed_in": "r²SCAN", "starting_structure": "a calculated one from the Materials Project"}, "ground_state": {"method": "r²SCAN", "program": "dft", "energy_above_hull_meV_per_atom": 17, "magnetic_order": "none"}, "notes_on_the_results": {"notes": ["No value is given. In r²SCAN it has an imaginary harmonic phonon, of 4.0i meV at q = (0.5, 0.5, 0.5) in the reciprocal axes of the cell that is given. The crystal may distort, or be held by its atoms' own motion, or the functional may be wrong. A mode this small can also come from too few k-points. Over the three modes of that frequency, Pt has 100% of the atoms' mean square displacement. Of the mean square motion between Pt and its nearest neighbours (Pt and Al), 10% is along the bonds and the rest across them. There were 2 runs, in which the phonons' mesh, the k-points and the Fermi surface's mesh stood for supercells of the following widths. At 12, 35 and 101 Å, some phonons came out imaginary between the calculated wavevectors, and λ was 0.74. At 13, 40 and 121 Å, a calculated phonon was imaginary, at 4.0i meV. The last run that gave numbers is the one at 12, 35 and 101 Å.", "The run's numbers follow all the same. They may be far off.", "Coupling: λ = 0.74, with 0.69 states per eV per atom at r²SCAN's Fermi level. The phonons that couple have a logarithmic mean of 8.3 meV and a root mean square of 11.6 meV, so λ⟨ω²⟩ = 100 meV². That product goes inversely as the mass of the atoms that move, so it weighs light atoms most, and compares the strength of scattering only between crystals of like masses. The highest phonon is 33.5 meV.", "Phonons under 8.4 meV give half of λ. By wavevector, the 32% of the zone that couples most strongly gives half. The three lowest of the 12 branches give 66%. By the atoms that move, Pt gives 0.70 and Al gives 0.04.", "Transition: the isotropic Eliashberg equations give 2.7 K with an assumed repulsion of μ* = 0.13 at the phonons' root mean square energy, 3.6 K with 0.10 and 2.0 K with 0.16. McMillan's formula gives 3.0 K, and Allen and Dynes's 3.1 K.", "The anisotropic equations, which let the gap vary over the Fermi surface as it can in a clean crystal, and follow the density of states away from the Fermi level, give 3.0 K. At a quarter of that temperature, the middle 90% of the states at the Fermi level have gaps of 0.33 to 0.63 meV, a spread of 67% of their mean.", "The coupling makes the electrons 1 + λ = 1.74 times as heavy, and with that their heat capacity over the temperature is γ = 11.35 mJ/(mol K²) per formula unit. The bands alone give a plasma energy of E = 4.8 eV and a Fermi speed of v = 0.43 × 10⁶ m/s, in the mean over directions. Without defects, the London penetration depth is then ħc√(1 + λ)/E = 54 nm. Mitrović's fit gives a superconducting gap of Δ = 0.424 meV for the isotropic transition, and so a coherence length of ħv/(πΔ(1 + λ)) = 123 nm.", "With an eighth of the points on the mesh for the Fermi surface, λ comes out 2% lower, and the transition 0.1 K lower. The full mesh's density of states is within 3% of the converged one. These numbers are from the run at 12, 35 and 101 Å. The phonons were calculated directly at none of the wavevectors that would double the primitive cell, so an instability there could be missed. The usual correction of the interpolated phonons, from a finer mesh of k-points, couldn't be had, so they are interpolated plainly, which can put λ a fifth or more off.", "The remaining notes are on the crystal's structure and ground state.", "The crystal lies 17 meV per atom above another structure of this formula, one from the Materials Project in space group P4/mbm."]}, "run_times": {"this_property": ["r²SCAN single point (4 atoms, 256 k-points): 2 s on 4 vCPUs (Intel Xeon 6975P-C).", "r²SCAN relaxation, 2 runs (4 atoms): 8 s (686 k-points, 4 steps) and 8 s (3,456 k-points, 2 steps) on 4 vCPUs (AMD EPYC).", "r²SCAN DFPT electron–phonon coupling with its ground state, Boltzmann resistivity and Eliashberg equations (4 atoms, 9×9×9 k-mesh, 3×3×3 q-mesh, 26×26×26 fine k- and q-mesh): 3.9 min on 16 vCPUs (Intel Xeon).", "r²SCAN DFPT electron–phonon coupling with its ground state, Boltzmann resistivity and Eliashberg equations, stopped early after an imaginary phonon (4 atoms, 864 k-points, 32-point q-mesh): 95 s on 16 vCPUs (Intel Xeon).", "Together these used 88 vCPU-minutes."]}}